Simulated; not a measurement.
{"film": "amorphous In–Sn oxide (In:Sn = 9:1)", "defect": "one added H", "series": "Added H atoms in amorphous In–Sn oxide (In:Sn = 9:1), from site to site", "method": "Plane-wave PAW DFT in our DFT code, at the one k-point (¼, ¼, ¼) and at the film's own fixed lattice. r²SCAN found the structures, with the middle of a smooth cutoff at 330 eV in the searches and then at 540 eV. HSE06, DD-PBE0 and HISS are single points at those structures, at 510 eV. DD-PBE0 has 1/ε∞ = 0.242 of exact exchange, by the film's calculated ε∞, and HISS is a double range-separated hybrid. An even number of electrons was relaxed without spin, and then tested for a lower magnetic state in r²SCAN, but in the hybrids only at saddles with a narrow gap. \"HSE06, relaxed\" is no single point, but has each structure converged again in HSE06. At each charge DFT relaxed starting structures about the site, and for a full shell that stayed there a learned potential proposed more. The lowest form at the site was taken, which needn't be the lowest in the cell. Where hops were searched, it then settled, step by step, into any lower minimum that it reaches with its electrons kept, either over less than 0.2 eV or, if that minimum is no hop away, by a way no higher than its lowest hop. Values are for the settled form unless they say otherwise. H was searched throughout one sphere, of radius 3.5 Å about an O, so its forms lie at different places. At +1 it's a hydroxyl. At −1 it was searched as H⁻ on metal, and separately as a hydroxyl beside two electrons that metals trap within 4.2 Å of the H, and a level takes the lower of those in each method unless it says otherwise. That second search mostly began by drawing two metals together as the O between them made way, or by making room for a lone pair on any Sn, Sb or Ge. It had no learned potential, hops or settling, so how fast its form arises is unknown, and charge 0 wasn't started from it. A formation energy has the Fermi level at the conduction edge, counts O from ½O₂ and H from ½H₂ at rest, and has Kumagai and Oba's correction for a charge's images. A level (q/q′) is the Fermi level at which those charges tie. Levels are counted from the same method's conduction edge in the perfect cell, with its atoms at rest, so a negative one is in the gap and a positive one in the band. That edge is at Γ, from a 2×2×2 mesh. Electrons that spread over more than a quarter of the atoms are the band's, and give no value. Atoms' shares and charges, lengths and harmonic wavenumbers are r²SCAN's. A free energy adds the ideal gas and three modes for each atom that comes or goes, and no other change in the film's vibrations or edges. To see whether the glass itself had relaxed, each full shell's form was undone, with any missing O put back in the best of up to 25 holes. A form one hop away wasn't, and may include such a gain. It's the end of one of the lowest few hops, and others may end lower. A metal counts as bonded to O and to H within 2.65 and 2.45 Å for In and 2.6 and 2.35 Å for Sn. A bond to O is broken or made if it passes that by 0.15 Å on both sides. Coordinates are in Å from the O, the vacant site, the H or the middle of two H.", "film's_making": "The film is modelled by 6 cubic and periodic cells of 153 atoms, with no surface and no hydrogen of their own. They're fully oxidised (In at +3, Sn at +4), so no cation dopes them, and they have no carriers. A learned potential cooled each from a melt, at 30 K/ps from 1,900 to 700 K, at no pressure. Its cations began mixed at random, and cells so small can't show whether they would separate. 6 more of this film's cells were dropped for beginning to crystallise. r²SCAN relaxed the cells to zero pressure, though a cube keeps a shear stress, mostly of 1 to 2 GPa, and aged them: it put a vacancy (neutral, and +2) or a proton at each O, or a hydride beside each metal atom, relaxed, undid that and relaxed again, and kept forms that were over 0.04 eV lower with no O–O or metal–metal bond. A wider search can still find lower ones. A sputtered or ALD film isn't made so, and its structure may differ.", "known_errors": "A random sample of defects was repeated, across some tens of amorphous oxides of In or Sn with various other cations. At the same structures, 34 r²SCAN levels differed in VASP by 0.03 eV, and 70 formation energies by 0.05 (root mean squares; 2 and 4% of the gap). From each method's conduction edge, 136 levels lay on average 0.53 eV higher in r²SCAN than in the RPA with G₀W₀'s edge, and 0.38 higher in HSE06 (20 and 14% of G₀W₀'s gap). DD-PBE0's and HISS's differed from the RPA's by 2 and 4% of it (root mean squares), though their gaps are 19 and 23% wider. None of those was a one-electron level, or that of a hydroxyl's own search. At 16 sites in ten oxides with other cations than In, Ga and Zn, about 50% more starts were added to r²SCAN's search for a hydroxyl at −1. Fourteen kept their energy within 0.05 eV. One came out 0.09 eV higher, and one 0.74 lower, which lowers its level by about a third of r²SCAN's gap. The following tests are of the same methods in amorphous In–Ga–Zn oxides. At 34 sites r²SCAN's search was repeated with twice the effort and another seed. Of their 60 forms, 49 kept their energy within 0.05 eV. Seven came out lower, by up to 0.4 eV (about 30% of r²SCAN's gap), and four higher, by up to 0.75. Forms in five compositions were relaxed again in cells eight times as large, in r²SCAN at the lower cutoff and with no new search. Some bare vacancies then gave their electrons to the band, and fell by 0.4 to 1.5 eV (30% of r²SCAN's gap or more), so the small cell can hold forms that a film wouldn't. They were all three neutral ones whose filled level lay within 0.3 eV of the conduction edge, three of 13 from there to 0.7, and seven of nine at +1 within 0.6, but none of 13 deeper forms. With electrons kept at the defect, 39 levels moved by 0.05 eV (root mean square; 4% of that gap), and 81 formation energies by 0.06, but 20 others, in which more than five atoms move over 0.5 Å, by 0.18 (15%). Those tests were made before the hydroxyl was searched at −1. With about twice the starts its energy stayed within 0.05 eV at 17 of 24 sites, fell at six, by up to 0.3 eV (about 25% of r²SCAN's gap), and rose at one, by 0.4. A site then also starts from the whole cell's other minima, which lowered about one in eight, by a median of 0.3 eV and up to 1.2. Others may be missed by as much. In cells eight times as large, 20 forms with two electrons trapped beside one H were relaxed again too. Five of the nine whose filled level lay over r²SCAN's conduction edge or within 0.3 eV of it gave them to the band, but none of 11 deeper ones. With their electrons kept, their levels moved by 0.05 eV (root mean square; 3% of r²SCAN's gap). With the hydroxyl, 13 r²SCAN levels differed in VASP by 0.02 eV (2% of the gap), and 11 lay on average 0.57 eV over the RPA's, HSE06's 0.36 over, DD-PBE0's 0.04 under and HISS's 0.06 over (19, 12, 1 and 2% of G₀W₀'s gap). The correction for images puts its whole charge at the H, which by a model of two point charges lowers its level by about 0.02 eV.", "lab_check": "Nothing that this method gives for defects in this film has been checked against measurements. Against six measured amorphous oxides with Sn or Mg, HSE06's gaps were on average 31% too narrow, and HISS's and DD-PBE0's 12 and 15% off (root mean squares). What follows is of the same method in oxides of In, Ga and Zn alone. We found no measured thermodynamic level or formation energy of this defect in an amorphous film, so those and their trends with composition are unchecked. r²SCAN and HSE06 make H a shallow donor in crystalline ZnO, In₂O₃ and β-Ga₂O₃, as H or muonium is observed to be, while DD-PBE0 and HISS put its (+1/−1) level 0.3 eV under β-Ga₂O₃'s conduction edge. In dense amorphous InGaZnO₄ each method makes the lowest H⁺ stabler than the lowest H⁻ up to the conduction edge, in all eight cells, and in HSE06 no neutral atom was stable at any of 58 sites, as measured carriers and muons imply. A hydroxyl beside two trapped electrons, which was searched after that check, is stabler than the cell's lowest H⁺ at the edge in one of them in DD-PBE0 and HISS, and in none in r²SCAN or HSE06. With no bar set, H⁻'s filled level there (at the 50 or so sites where it stood out from the valence band) was on average 27% shallower in HSE06 than a measured state that grows with H but may be OH's, and 3 to 6% deeper in HISS and DD-PBE0. Five of hydrogen's harmonic wavenumbers in crystalline ZnO and In₂O₃ were 5.3% from measured ones in r²SCAN (root mean square, with the stretches' anharmonicity taken out), which just misses our bar of 5%. HSE06's gap of amorphous InGaZnO₄ is 21% under measured ones, and DD-PBE0's and HISS's are 8 to 9% over.", "cell": {"atoms": "In54 Sn6 O93", "side_Å": 12.55, "film's_density_g/cm³": 6.94}, "site": "cell 5, site 148, an O that was chosen at random, apart from its cell's others", "cell's_gap_eV": {"r²SCAN": 1.13, "HSE06": 2.03, "DD-PBE0": 2.64, "HISS": 2.96, "HSE06, relaxed": 2.07}, "calculated_static_permittivity_in_the_correction": 17.5, "charges": [{"charge": "+1", "starting_structures": "61, of which 6 went to another place or bonding", "hydrogen_is": "a hydroxyl", "hydrogen": [{"nearest_O_Å": 0.979, "next_O_Å": 1.99, "between_those_O_Å": 2.96, "nearest_O's_metals": "In at 2.21 Å (6 O), In at 2.23 Å (6 O), In at 2.25 Å (6 O)", "Bader_charge_e": 0.59}], "from_the_chosen_site_Å": 2.23, "film's_change": {"furthest_move": "O by 0.50 Å", "bonds_broken": "1 In–O"}, "atoms_within_3.5_Å_xyz": "H 0.00 0.00 0.00; O 0.10 -0.91 -0.34; O -0.14 1.91 0.54; O -0.86 -0.18 2.14; O 0.76 0.91 -2.15; O 2.16 -0.16 1.19; In 2.10 -0.44 -1.25; In -0.99 -0.71 -2.27; In -0.61 -2.12 1.38; In -2.17 1.29 0.73; O -2.27 0.63 -1.37; In 0.85 1.21 2.29; In 0.28 2.89 -1.30; O -2.58 -1.90 0.36", "H's_wavenumbers_cm⁻¹": [3449, 1032, 950], "formation_energy_eV": {"r²SCAN": -1.26, "HSE06": -1.26, "DD-PBE0": -0.99, "HISS": -1.02, "HSE06, relaxed": -1.23}, "of_which_the_images'_correction_in_r²SCAN_eV": 0.08, "to_add_for_a_free_energy_eV": {"for its H, against 0.05 bar of H₂": {"100 °C": 0.45, "250 °C": 0.58}}}, {"charge": "0", "searched_without": "any start from the hydroxyl beside trapped electrons, which with one electron may be a form too, and the lowest", "starting_structures": "2, of which 2 gave electrons to the conduction band", "no_form": "r²SCAN found none here, and the hybrids weren't tried."}, {"charge": "−1", "searched_as": "H⁻ on metal", "starting_structures": "43, of which 2 went to another place or bonding and 21 gave electrons to the conduction band", "hydrogen_is": "H on metal", "hydrogen": [{"nearest_O_Å": 2.383, "its_metals": "In at 1.82 Å (4 O), In at 1.92 Å (5 O)", "Bader_charge_e": -0.4}], "from_the_chosen_site_Å": 2.28, "film's_change": {"furthest_move": "O by 0.70 Å", "move_over_0.5_Å": "1 O", "bonds_broken": "1 In–O"}, "atoms_within_3.5_Å_xyz": "H 0.00 0.00 0.00; In 1.41 -0.98 -0.61; In -1.61 -0.54 -0.90; O 1.16 1.74 -1.15; O 0.35 -2.23 0.82; O -2.00 1.44 -0.13; In -0.19 2.73 0.12; O -0.83 0.17 -2.76; O -0.79 -2.30 -1.80; O 1.88 0.02 2.42; O -0.76 -0.79 3.05; O -2.69 -1.86 0.48; O 1.71 -0.94 -2.73; O 3.33 -0.17 -0.34; Sn 0.95 -1.79 2.70; O -0.82 2.40 2.32", "H's_wavenumbers_cm⁻¹": [1477, 1037, 763], "highest_filled_Kohn–Sham_level_with_over_8%_on_H,_where_near_or_over_the_valence_edge_eV": {"r²SCAN": -0.6, "HSE06": -1.38, "DD-PBE0": -1.99, "HISS": -2.19, "HSE06, relaxed": -1.46}, "formation_energy_eV": {"r²SCAN": 2.11, "HSE06": 1.92, "DD-PBE0": 1.65, "HISS": 1.42, "HSE06, relaxed": 1.9}, "of_which_the_images'_correction_in_r²SCAN_eV": 0.1, "to_add_for_a_free_energy_eV": {"for its H, against 0.05 bar of H₂": {"100 °C": 0.32, "250 °C": 0.44}}}, {"charge": "−1", "searched_as": "a hydroxyl beside two trapped electrons", "starting_structures": "96, of which 70 gave electrons to the conduction band, 3 trapped their charge elsewhere in the film and 2 went to another place or bonding", "hydrogen_is": "a hydroxyl", "hydrogen": [{"nearest_O_Å": 0.979, "next_O_Å": 1.96, "between_those_O_Å": 2.94, "nearest_O's_metals": "In at 2.16 Å (6 O), In at 2.24 Å (6 O), In at 2.36 Å (6 O)", "Bader_charge_e": 0.6}], "trapped_electrons": {"of_the_highest_filled_level": "In with 4 O has 17% (and gains 0.50 e)"}, "from_the_chosen_site_Å": 2.51, "film's_change": {"furthest_move": "O by 2.72 Å", "move_over_0.5_Å": "4 O", "bonds_broken": "5 In–O", "bonds_made": "3 In–O"}, "atoms_within_3.5_Å_xyz": "H 0.00 0.00 0.00; O 0.25 0.36 -0.87; O -0.47 -0.69 1.78; O 0.69 -2.19 -0.34; O 2.20 0.11 1.35; In -1.45 -0.37 -2.14; Sn 1.28 -1.71 1.55; In 1.62 -0.98 -1.86; O -0.59 2.49 1.03; O -1.96 1.57 -1.40; In -0.06 2.69 -1.15; In 1.46 2.02 1.67; O -2.45 -1.74 -0.75; In -2.36 -1.59 1.58; In -2.71 2.11 0.54", "H's_wavenumbers_cm⁻¹": [3458, 984, 893], "trapped_electrons'_Kohn–Sham_level_eV": {"r²SCAN": 0.58, "HSE06": 0.38, "DD-PBE0": -0.15, "HISS": 0.26, "HSE06, relaxed": 0.04}, "formation_energy_eV": {"r²SCAN": 2.04, "HSE06": 1.93, "DD-PBE0": 1.71, "HISS": 1.92, "HSE06, relaxed": 1.87}, "of_which_the_images'_correction_in_r²SCAN_eV": 0.08, "to_add_for_a_free_energy_eV": {"for its H, against 0.05 bar of H₂": {"100 °C": 0.45}}, "relaxed_at_+1,_in_r²SCAN_at_the_lower_cutoff": {"over_the_form_given_at_+1_eV": 2.14, "film's_furthest_atom_from_its_first_place_Å": 2.67}}], "level_(+1/−1)_from_the_conduction_edge_eV": {"r²SCAN": 1.65, "HSE06": 1.59, "DD-PBE0": 1.32, "HISS": 1.22, "HSE06, relaxed": 1.55}, "that_level_with_each_form_at_−1_eV": {"searched as H⁻ on metal": {"r²SCAN": 1.68, "HSE06": 1.59, "DD-PBE0": 1.32, "HISS": 1.22, "HSE06, relaxed": 1.56}, "searched as a hydroxyl beside two trapped electrons": {"r²SCAN": 1.65, "HSE06": 1.59, "DD-PBE0": 1.35, "HISS": 1.47, "HSE06, relaxed": 1.55}}, "stable_charge_at_the_conduction_edge,_before_any_hop": {"r²SCAN": "+1", "HSE06": "+1", "DD-PBE0": "+1", "HISS": "+1", "HSE06, relaxed": "+1"}, "those_methods_agree_on_it": true, "notes": ["In the second form at −1, in r²SCAN, HSE06, DD-PBE0, HISS and relaxed HSE06, the highest filled level lies over the conduction edge or within 0.3 eV of it, so in a larger cell the band may take its electrons.", "In the second form at −1, the film doesn't go back once the defect is undone, but in r²SCAN stays 1.97 eV over where it began."], "note_on_the_runs": "A run of rough relaxations has up to four, with the time of all and the steps of the longest.", "run_times": ["rough r²SCAN relaxations of a search, in our DFT code, 59 runs (153 to 154 atoms): 65 to 3,680 s each on 4 vCPUs (AMD EPYC, Intel Xeon).", "relaxations with a learned potential, and not DFT, 2 runs (154 atoms): 7 s each on one shared H100.", "r²SCAN relaxation and single point, in our DFT code, 5 runs (153 to 154 atoms): 261 to 596 s each on 8 vCPUs (AMD EPYC, Intel Xeon).", "single points in HSE06, DD-PBE0, HISS, with the search for lower states, in our DFT code, 4 runs (153 to 154 atoms): 38 to 47 s each on one H100.", "HSE06 relaxation and single point, in our DFT code, 4 runs (153 to 154 atoms): 23 to 24 s each on one H100.", "r²SCAN force constants by finite differences, in our DFT code, 3 runs (154 atoms): 370 to 705 s each on 8 vCPUs (AMD EPYC, Intel Xeon).", "the molecule H₂ in each method, in our DFT code (2 atoms): 97 s on 8 vCPUs (AMD EPYC).", "single points in r²SCAN, HSE06, DD-PBE0, HISS, with the search for lower states, in our DFT code (153 atoms): 2,232 s on 32 vCPUs (AMD EPYC).", "single points in HSE06, with the search for lower states, in our DFT code (153 atoms): 894 s on 32 vCPUs (AMD EPYC)."]}